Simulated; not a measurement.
{"formula": "SrZnFe(PO4)2", "space_group": "P-1", "property": "magnetic ground state among collinear orders", "method": {"name": "r²SCAN+U (U = 2.5 eV on Fe)", "program": "dft", "known_error": "On oxides and halides with a U in our tests, it told rightly whether a magnet has a net moment or is an antiferromagnet in 158 of 184, missed measured ordered moments by 0.3 μB on average, and gave an order to 10 of 11 that really have none. Its competing phases and elements may have used one too. Put on one zero, their energies agreed within 0.13 meV per atom in nine of ten, but about one magnetic run in fifty ended in another state."}, "notes": ["The moments are spins alone, and a site's is that within a sphere whose radius is about 0.4 of its atom's shortest bond.", "A label such as O5 counts that element's sites, in the structure's order.", "In our tests on oxides, the gap in r²SCAN with a U missed measured ones by 0.5 eV on average, and was about as often too wide as too narrow."], "caution": "Some of these results are doubtful; see the notes after them.", "structure": {"cell": {"a": 5.466, "b": 6.814, "c": 9.399, "alpha": 107.44, "beta": 105.84, "gamma": 98.02}, "sites": [["Sr", "2i", 0.1946, 0.2478, 0.4498], ["Zn", "2i", 0.3543, 0.2454, 0.86], ["Fe", "2i", 0.0721, 0.786, 0.9448], ["P", "2i", 0.1655, 0.6913, 0.2721], ["P", "2i", 0.4581, 0.7775, 0.7989], ["O", "2i", 0.0217, 0.3041, 0.8869], ["O", "2i", 0.1027, 0.8475, 0.4034], ["O", "2i", 0.1017, 0.4645, 0.2698], ["O", "2i", 0.262, 0.9244, 0.8094], ["O", "2i", 0.2574, 0.0857, 0.1389], ["O", "2i", 0.389, 0.6315, 0.6298], ["O", "2i", 0.4262, 0.6586, 0.9144], ["O", "2i", 0.4555, 0.7581, 0.286]], "relaxed_in": "r²SCAN+U (U = 2.5 eV on Fe)", "starting_structure": "a calculated one from the Materials Project"}, "values": {"magnetic_order": "antiferromagnetic", "kind_of_order_is_decided_in_this_method": true, "net_moment_μB_per_formula_unit": 0.0, "site_moments_μB": {"Fe": [3.42, -3.42], "O5": [0.04, -0.04]}, "list_of_orders": [{"order": "the ground state's order (spins opposed in none of the Fe–Fe pairs at 3.08 Å, all at 4.35 Å, all at 4.82 Å and none at 7.86 Å)", "energy_meV_per_magnetic_atom": -0.9}, {"order": "spins opposed in none of the Fe–Fe pairs at 3.08 Å, all at 4.35 Å, all at 4.82 Å and all at 7.86 Å", "energy_meV_per_magnetic_atom": -0.9}, {"order": "spins opposed in none of the Fe–Fe pairs at 3.08 Å, none at 4.35 Å, all at 4.82 Å and none at 7.86 Å", "energy_meV_per_magnetic_atom": -0.7}, {"order": "spins opposed in none of the Fe–Fe pairs at 3.08 Å, none at 4.35 Å, all at 4.82 Å and all at 7.86 Å", "energy_meV_per_magnetic_atom": -0.7}, {"order": "parallel spins", "energy_meV_per_magnetic_atom": 0}, {"order": "spins opposed in all of the Fe–Fe pairs at 3.08 Å, all at 4.35 Å, none at 4.82 Å and all at 7.86 Å", "energy_meV_per_magnetic_atom": 3.9}]}, "ground_state": {"method": "r²SCAN+U", "program": "dft", "energy_above_hull_meV_per_atom": 9}, "notes_on_the_results": {"notes": ["By their coarse meshes of k-points, the list's energies can be several meV off.", "Spins are parallel out to 3.08 Å, and opposed in all of the Fe–Fe pairs at 4.35 Å and in all at 4.82 Å. The spins form (1 −1 1) layers 1.8 to 2.1 Å apart, two up and two down.", "This is the lowest state found from 18 collinear starts. The list's distances and energies, per Fe, are from rougher runs with fewer k-points, on the structure relaxed from parallel spins. With the full k-points, and relaxed only where that promised a gain, this state lies 0.9 meV per Fe below parallel spins. Relaxing this order promised next to no gain, so its structure is the one to which the parallel start relaxed. The list leaves out further states, from −0.3 up.", "The electrons with a U may settle in several states, and this is the lowest that a search found in this cell."]}}